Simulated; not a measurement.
{"formula": "Al2Se3", "space_group": "Cc", "property": "Bader charges", "method": {"name": "r²SCAN+rVV10, with Bader's analysis of the density", "program": "our DFT code", "known_error": "In our tests on over 100 crystals, our DFT code's and VASP's mean charges of an element differed by 0.01 e in the median, and by about 0.3 e at most, in perchlorates, where our DFT code's match a calculation with all the electrons."}, "notes": ["Sites are numbered by element in the order of the structure's list, and are given only where an element's atoms differ by 0.05 e or more.", "A Bader charge is not an oxidation state: in a salt it's usually smaller, and in an alloy it also counts how the atoms share the space.", "Our own script averages the atoms' charges, and gives any maximum of the density on a bond between two like atoms of a non-metal or metalloid to those atoms.", "The remaining notes are on the crystal's structure and ground state.", "A crystal with this formula and space group has been made, but this one began from another, predicted structure, and needn't have the same arrangement of atoms.", "The gap in r²SCAN+rVV10 is typically 20 to 30% too narrow, by our tests."], "caution": "The crystal's structure or ground state is in some doubt; see the notes after the results.", "values": {"mean_charges_e": {"Al": 2.21, "Se": -1.48}, "charges_of_unlike_sites_e": {"Se1": -1.42, "Se2": -1.5, "Se3": -1.5}, "mean_basin_volumes_Å3": {"Al": 6.4, "Se": 36.9}}, "structure": {"cell": {"a": 6.68, "b": 11.725, "c": 6.656, "beta": 108.64}, "sites": [["Al", "4a", 0, 0.0847, 0], ["Al", "4a", 0.0314, 0.2525, 0.5026], ["Se", "4a", 0.1352, 0.4152, 0.3644], ["Se", "4a", 0.1457, 0.2542, 0.8877], ["Se", "4a", 0.1586, 0.0792, 0.3837]], "relaxed_in": "r²SCAN+rVV10", "starting_structure": "a calculated one from the Alexandria database"}, "ground_state": {"method": "r²SCAN+rVV10", "program": "our DFT code", "energy_above_hull_meV_per_atom": 5, "magnetic_order": "none"}, "notes_on_the_results": {"notes": ["The remaining notes are on the crystal's structure and ground state.", "The crystal lies 5 meV per atom above another structure of this formula, one built by analogy with a form of GaCrSe₃, in space group Pnma."]}, "run_times": {"this_property": ["Our DFT code, r²SCAN+rVV10 single point with Bader charges (10 atoms, 180 k-points): 17 s on 16 vCPUs (AMD EPYC)."]}}